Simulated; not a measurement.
{"formula": "K6PuBr8", "space_group": "R-3", "property": "band gap", "method": {"name": "HSE06, without phonons or spin–orbit coupling", "program": "dft", "known_error": "We have no test on such magnets, and in our tests on four magnetic dioxides of actinides HSE06 missed the measured gap by 0.3 eV on average."}, "notes": ["Spin–orbit coupling, which is left out, splits the 5f bands of plutonium, and may change this gap markedly.", "HSE06 with spin–orbit coupling isn't set up here for magnets.", "Coordinates of k are in the reciprocal axes of the conventional cell.", "The remaining notes are on the crystal's structure and ground state.", "A partly filled 5f shell has several states in r²SCAN, and a calculation can end in one that is up to 0.1 eV per atom above the lowest, with another gap and another ranking of the magnetic orders. In our tests, r²SCAN put plutonium's dihalides, Pu₂Cl₅ and Pu₂Br₅ 50 to 150 meV per atom below mixtures of the metal and the trihalide. That is doubtful, since a study of the phase diagram of Pu and PuCl₃ found no lower chloride (Los Alamos report LADC-5728).", "r²SCAN puts the filled 5f levels of plutonium too high and the empty ones too low, so the real gap may be much wider than r²SCAN's, as it was by 1.5 to 2 eV in our tests of three dioxides.", "r²SCAN+rVV10 can choose the wrong magnetic order, or give one to a crystal that really has none."], "caution": "The crystal's structure or ground state is in some doubt; see the notes after the results.", "values": {"band_gap_eV": 1.51, "gap_type": "direct", "valence_top_at": "Γ", "conduction_bottom_at": "Γ", "least_direct_gap_eV": 1.51, "band_gap_with_spin_orbit_eV": null}, "structure": {"cell": {"a": 9.647, "c": 19.312}, "sites": [["K", "18f", 0.0142, 0.4022, 0.9211], ["Pu", "3a", 0, 0, 0], ["Br", "6c", 0, 0, 0.3386], ["Br", "18f", 0.0091, 0.2606, 0.088]], "relaxed_in": "r²SCAN+rVV10", "starting_structure": "a calculated one from the Alexandria database"}, "ground_state": {"method": "r²SCAN+rVV10", "program": "dft", "energy_above_hull_meV_per_atom": 43, "band_gap_eV": 0.25, "band_gap_with_spin_orbit_eV": 0.0, "magnetic_order": "ferromagnetic", "kind_of_order_is_decided_in_this_method": false}, "notes_on_the_results": {"notes": ["Both edges belong to the majority spin.", "The valence bands are as high at the zone-boundary point k = (0.5, 0, 0.5), to within 0.01 eV.", "The remaining notes are on the crystal's structure and ground state.", "The ground state's moments on plutonium are the spins alone, without the orbital moments that spin–orbit coupling brings. The real moments on plutonium, and their order, may be quite different, or they may vanish.", "The magnetic order is undecided, since the lowest states are too close to rank with confidence. The spins lie 8.5 Å or more apart and hardly couple, so they would be paramagnetic at all but the lowest temperatures.", "The gap depends on the order: in r²SCAN+rVV10 and on the same k-points, another state, with opposed spins and no net moment, has a gap that is 0.06 eV wider."]}, "run_times": {"this_property": ["HSE06 single point with band energies (15 atoms, 3×3×3 k-mesh, bands at 3 k-points, spin-polarised): 7.5 min on 16 vCPUs (Intel Xeon).", "HSE06 single point with band energies (15 atoms, 3×3×3 k-mesh, bands at 3 k-points, spin-polarised): 3.7 min on 32 vCPUs (Intel Xeon).", "PBEsol+U single point, 6 runs (15 atoms, 9 k-points, spin-polarised): 16 s to 3.0 min each on 4 vCPUs (Intel Xeon), summing to 9.4 min.", "PBEsol+U search for the lowest filling of the orbitals (15 atoms, 9 k-points, spin-polarised, light settings): 4.2 min on 4 vCPUs (Intel Xeon).", "Together these used 4.9 vCPU-hours."]}}